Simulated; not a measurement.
{"formula": "Cs2NaEuF6", "space_group": "Fm-3m", "property": "relaxed structure and formation energy", "method": {"name": "r²SCAN", "program": "dft", "known_error": "On oxides and halides in our tests, it missed measured formation enthalpies by 0.07 eV per atom and volumes by 1% on average. Its competing phases and elements may have used any of our builds. Put on one zero, their energies agreed within 0.13 meV per atom in nine of ten, but about one magnetic run in fifty ended in another state."}, "notes": ["A learned potential took the relaxation's first steps, and DFT finished it. No distortion of lower symmetry was looked for, except any that an order of spins or orbitals brings, so the crystal may be unstable against one.", "The hull is built from a list of measured and predicted phases of these elements, in the same method. Most of those were relaxed by a learned potential and then loosely by DFT, which in a few left the potential's cell as it was.", "Our list of phases has no other structure of this formula, so none was compared.", "r²SCAN puts Eu's filled 4f levels too high, which narrows the gap of a compound of divalent Eu or closes it, and its volume can be 5% too small. It also binds trivalent Eu too weakly, by about 0.6 eV for each Eu atom beyond its usual error, in our test against measurement.", "Beside the open 4f shell of trivalent Ce, Eu or Yb, the gap in r²SCAN usually opens at the 4f levels, and was 4 to 8 times too narrow in our tests on five oxides.", "r²SCAN can choose the wrong magnetic order, or give one to a crystal that really has none."], "caution": "Some of these results are doubtful; see the notes after them.", "values": {"formation_energy_eV_per_atom": -3.388, "energy_above_hull_meV_per_atom": 0, "cohesive_energy_eV_per_atom": 4.38, "band_gap_eV": 0.94, "gap_is_direct": false, "least_direct_gap_eV": 0.96, "density_g_per_cm3": 4.89, "volume_Å3_per_atom": 18.85, "magnetic_order": "ferromagnetic", "kind_of_order_is_decided_in_this_method": false, "net_moment_μB_per_formula_unit": 6.0, "dimensions_of_bonding": 3, "is_polar": false, "nearest_neighbours_Å": {"Eu–F": 2.23, "Na–F": 2.32, "Cs–F": 3.22}, "neighbours": {"Cs": "12 F at 3.22 Å [CsF₁₂ cuboctahedron]", "Na": "6 F at 2.32 Å [NaF₆ octahedron]", "Eu": "6 F at 2.23 Å [EuF₆ octahedron]", "F": "1 Eu at 2.23 Å, 1 Na at 2.32 Å and 4 Cs at 3.22 Å"}, "shortest_distances_of_other_pairs_Å": {"Cs–Na": 3.94, "Cs–Eu": 3.94}, "lowest_mixture_of_other_formulas": [{"formula": "Cs3EuF6", "space_group": "P2_1/c", "share_of_atoms": 0.667, "formation_energy_eV_per_atom": -3.356, "structure_is_by_analogy": true}, {"formula": "NaEuF4", "space_group": "I4_1/amd", "share_of_atoms": 0.2, "formation_energy_eV_per_atom": -3.683, "structure_is_by_analogy": true}, {"formula": "NaF", "space_group": "Fm-3m", "share_of_atoms": 0.133, "formation_energy_eV_per_atom": -2.951, "structure_is_from": "the Materials Project"}], "energy_above_that_mixture_meV_per_atom": -20}, "structure": {"cell": {"a": 9.102}, "sites": [["Cs", "8c", 0.25, 0.25, 0.25], ["Na", "4a", 0, 0, 0], ["Eu", "4b", 0.5, 0.5, 0.5], ["F", "24e", 0.2552, 0, 0]], "relaxed_in": "r²SCAN", "before_relaxation": {"source": "a calculated one from the Alexandria database", "space_group": "Fm-3m", "cell": {"a": 9.26}, "sites": [["Cs", "8c", 0.25, 0.25, 0.25], ["Na", "4a", 0, 0, 0], ["Eu", "4b", 0.5, 0.5, 0.5], ["F", "24e", 0.2567, 0, 0]]}}, "notes_on_the_results": {"notes": ["The lowest orders that were compared lie within 1 meV per magnetic atom of each other, so in this method the crystal would order only below about 10 K, if at all, unless other pairs of spins couple more strongly.", "Through its 6 F, Na shares corners with 6 Eu. Through its 6 F, Eu shares corners with 6 Na. That count leaves out Cs.", "The formation energy is relative to bcc Cs, bcc Na, distorted bcc Eu (antiferromagnetic in r²SCAN) and F₂ molecules.", "The relaxed crystal is itself among the listed phases, one built by analogy with a form of Cs₂NaSmF₆.", "Its Eu has a moment of about 6 μB, which marks it as trivalent, or nearly so. The real trivalent ion has no moment in its ground state, since its orbital moment, which is left out here, cancels its spin. r²SCAN also puts its one empty majority-spin 4f level at or just above the Fermi level, which closes any real gap or makes it far too narrow.", "The magnetic order is undecided, since the lowest states are too close to rank with confidence.", "A distortion to a lower symmetry strains the crystal by up to 0.5% and shifts atoms by up to 0.02 Å, which is averaged out in the structure that is given.", "The band gap is indirect, from Γ to L. Both edges of the gap belong to the majority spin. The least direct gap within one spin lies at L."]}, "run_times": {"relaxation_and_ground_state": ["The learned potential PET-OMat, first guess at the structure, which DFT may not use (10 atoms): 11 s on 4 vCPUs (AMD EPYC).", "r²SCAN single point, 7 runs (10 atoms, spin-polarised): from 18 s (4×4×4 k-mesh) to 54 s (8×8×8 k-mesh) on 4 vCPUs (Intel Xeon), summing to 3.7 min.", "r²SCAN single point, 5 runs (20 atoms, spin-polarised): from 19 s to 52 s (both of those: 256 k-points) on 16 vCPUs (AMD EPYC), summing to 2.8 min.", "r²SCAN relaxation, 5 runs (spin-polarised): from 18 s (10 atoms, 6×6×6 k-mesh, 4 steps) to 1.7 min (20 atoms, 49 k-points, 5 steps) on 16 vCPUs, summing to 3.6 min.", "r²SCAN single point, 4 runs (20 atoms, spin-polarised): from 11 s (64 k-points, light settings) to 18 s (108 k-points) on 16 vCPUs, summing to 60 s.", "r²SCAN single point, 5 runs (spin-polarised): from 12 s (10 atoms, 98 k-points, light settings) to 30 s (10 atoms, 6×6×6 k-mesh) on 4 vCPUs (Intel Xeon), summing to 92 s.", "r²SCAN relaxation (10 atoms, 98 k-points, spin-polarised, 6 steps): 8 s on 16 vCPUs (AMD EPYC).", "r²SCAN single point with band energies (10 atoms, 6×6×6 k-mesh, bands at 91 k-points, spin-polarised): 14 s on 16 vCPUs (Intel Xeon).", "r²SCAN single point with band energies (10 atoms, 6×6×6 k-mesh, bands at 25 k-points, spin-polarised): 21 s on 4 vCPUs (Intel Xeon).", "Together these used 2.5 vCPU-hours."]}}